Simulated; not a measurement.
{"formula": "Ba2Pb", "space_group": "Pnma", "property": "Seebeck coefficient against doping and temperature", "of": {"carriers": "electrons"}, "method": {"name": "Boltzmann equation at a constant relaxation time, on HSE06's bands with spin–orbit coupling, as our own script fitted them to its levels and r²SCAN's", "program": "The DFT code and BoltzTraP2 26.3.1", "known_error": "In our tests on 16 doped crystals with gaps under 1 eV in r²SCAN, it missed 66 measured coefficients by 20 μV/K in the median, and nine in ten by under 70."}, "notes": ["BoltzTraP2 interpolated the bands from 127 k-points that symmetry leaves distinct, and misses further points near the edges by about 2 meV.", "The undoped values hang on the gap, and the coefficient above all on the assumption that electrons and holes have the same relaxation time. At 300 K they hold only for a perfect crystal, since a real one's defects can outnumber so few carriers.", "Each mass is that of one parabolic band with as many electrons and the same conductivity or Seebeck coefficient. Those are of the electrons alone, and count the undoped crystal's own among them.", "The values without an axis are for grains of all orientations side by side.", "While one sign of carrier conducts, the coefficient depends on how the relaxation time changes with energy, and not on its length. The second set of values has scattering in proportion to the density of states, which in doped crystals missed measurements by more, nearly always falling short, and sometimes had the wrong sign.", "Doping only moves the Fermi level in the static crystal's bands, which is crude at 10²¹ per cm³. Phonon drag and polarons are left out, and whether the crystal can be so doped or so heated isn't calculated.", "The remaining notes are on the crystal's structure and ground state.", "The ground state's two gaps alone don't show whether spin–orbit coupling has inverted the bands.", "Without spin–orbit coupling, the gap in r²SCAN of a compound of Pb, Bi or Po can be far wider than the real one, as it is in PbTe and Bi₂Te₃."], "caution": "Some of these results are doubtful; see the notes after them.", "structure": {"cell": {"a": 8.855, "b": 5.741, "c": 10.702}, "sites": [["Ba", "4c", 0.0184, 0.25, 0.1791], ["Ba", "4c", 0.1547, 0.25, 0.5806], ["Pb", "4c", 0.2491, 0.25, 0.8995]], "relaxed_in": "r²SCAN", "starting_structure": "a calculated one from the Materials Project"}, "values": {"net_doping_per_cm3": [1e+18, 1e+19, 1e+20, 1e+21], "seebeck_coefficient_microvolt_per_K": {"300 K": [-360, -175, -62, -32], "600 K": [-175, -251, -124, -58], "900 K": [-145, -188, -179, -83]}, "seebeck_coefficient_with_scattering_by_density_of_states_microvolt_per_K": {"300 K": [-311, -128, -17, 15], "600 K": [-243, -193, -46, 30], "900 K": [-178, -173, -82, 27]}, "seebeck_coefficient_by_axis_microvolt_per_K": {"a": {"300 K": [-362, -178, -76, -52], "600 K": [-107, -260, -150, -93], "900 K": [-94, -165, -217, -123]}, "b": {"300 K": [-355, -169, -52, -24], "600 K": [-161, -236, -108, -39], "900 K": [-131, -170, -155, -55]}, "c": {"300 K": [-382, -196, -74, -23], "600 K": [-302, -289, -143, -50], "900 K": [-245, -262, -197, -77]}}, "conductivity_over_relaxation_time_1e18_per_ohm_m_s": {"300 K": [0.094, 0.9, 6.8, 40], "600 K": [0.3, 0.83, 6.4, 36], "900 K": [1.2, 1.5, 5.6, 31]}, "conductivity_over_relaxation_time_by_axis_1e18_per_ohm_m_s": {"a": {"300 K": [0.045, 0.43, 3.7, 34], "600 K": [0.17, 0.43, 3.7, 33], "900 K": [0.82, 0.94, 3.7, 30]}, "b": {"300 K": [0.19, 1.8, 12, 52], "600 K": [0.57, 1.6, 11, 46], "900 K": [2.2, 2.6, 9.1, 39]}, "c": {"300 K": [0.044, 0.45, 4.8, 33], "600 K": [0.15, 0.49, 4.6, 29], "900 K": [0.72, 0.92, 4.1, 25]}}, "undoped_seebeck_coefficient_microvolt_per_K": {"300 K": -120, "600 K": -120, "900 K": -139}, "undoped_seebeck_coefficient_with_scattering_by_density_of_states_microvolt_per_K": {"300 K": -340, "600 K": -233, "900 K": -178}, "undoped_seebeck_coefficient_by_axis_microvolt_per_K": {"a": {"300 K": -104, "600 K": -34, "900 K": -84}, "b": {"300 K": -83, "600 K": -108, "900 K": -125}, "c": {"300 K": -360, "600 K": -276, "900 K": -242}}, "undoped_conductivity_over_relaxation_time_1e18_per_ohm_m_s": {"300 K": 0.0065, "600 K": 0.27, "900 K": 1.2}, "undoped_conductivity_over_relaxation_time_by_axis_1e18_per_ohm_m_s": {"a": {"300 K": 0.0031, "600 K": 0.16, "900 K": 0.81}, "b": {"300 K": 0.014, "600 K": 0.52, "900 K": 2.1}, "c": {"300 K": 0.0024, "600 K": 0.13, "900 K": 0.71}}, "undoped_carriers_of_each_sign_per_cm3": {"300 K": 4.3e+16, "600 K": 2.4e+18, "900 K": 1.4e+19}, "fermi_level_above_the_conduction_band_bottom_eV": {"300 K": [-0.05, 0.03, 0.18, 0.46], "600 K": [-0.09, -0.02, 0.15, 0.44], "900 K": [-0.07, -0.05, 0.11, 0.4]}, "conductivity_mass_in_electron_masses": {"300 K": [0.3, 0.31, 0.41, 0.71], "600 K": [0.36, 0.36, 0.44, 0.78], "900 K": [0.44, 0.45, 0.51, 0.9]}, "seebeck_mass_in_electron_masses": {"300 K": [0.36, 0.36, 0.45, 1.1], "600 K": [0.4, 0.41, 0.51, 0.99], "900 K": [0.51, 0.51, 0.6, 0.96]}, "highest_power_factor_over_relaxation_time_1e10_W_per_m_K2_s": {"300 K": 5.1, "600 K": 14, "900 K": 24}, "doping_at_that_power_factor_per_cm3": {"300 K": 6e+20, "600 K": 6e+20, "900 K": 5e+20}, "seebeck_coefficient_at_that_power_factor_microvolt_per_K": {"300 K": -41, "600 K": -76, "900 K": -109}, "with_a_coefficient_of_at_least_100_microvolt_per_K": {"highest_power_factor_over_relaxation_time_1e10_W_per_m_K2_s": {"300 K": 2.8, "600 K": 11}, "doping_at_that_power_factor_per_cm3": {"300 K": 2e+19, "600 K": 2e+20}, "seebeck_coefficient_at_that_power_factor_microvolt_per_K": {"300 K": -145, "600 K": -101}}, "gap_of_these_bands_eV": 0.28}, "ground_state": {"method": "r²SCAN", "program": "dft", "energy_above_hull_meV_per_atom": 0, "magnetic_order": "none"}, "notes_on_the_results": {"notes": ["The bands are r²SCAN's, corrected by a fit to HSE06's own levels at 48 k-points. Near the edges the fit misses a point that is left out of it by about 10 meV, on average.", "The bands have a gap of 0.28 eV, against a gap of 0.16 eV in r²SCAN with spin–orbit coupling. HSE06 was made self-consistent on a thin k-mesh, which can widen a narrow gap by about 0.05 eV.", "Within 0.3 eV of their bottom, the conduction bands have minima at Γ (one valley) and at Γ (one valley, 0.14 eV higher). Near the valence band's top the fit misses one of HSE06's own levels by 26 meV.", "The undoped crystal's own electrons and holes change the coefficient by 10 μV/K or more up to 10¹⁹ per cm³ at 600 K and up to 10¹⁹ at 900 K, and the second set's often at heavier doping and lower temperature too. Those values hang on the gap, and on giving electrons and holes the same relaxation time.", "The highest power factor is sought among the dopings of 10¹⁷ to 10²¹ per cm³ that give the coefficient the carriers' own sign, and leave the Fermi level within 0.5 eV of the gap. At 300 and 600 K its coefficient is under 100 μV/K in size, so the carriers' own conduction of heat would leave a poor thermoelectric."]}, "run_times": {"this_property": ["r²SCAN+SOC single point with band energies, 8 runs (12 atoms, 54 k-points): from 26 s (bands at 6 k-points) to 1.9 min (bands at 56 k-points) on 16 vCPUs, summing to 6.4 min.", "Gaussian-process model of a hybrid's correction to the bands, 4 runs: 2 to 3 s each on 4 vCPUs (AMD EPYC), summing to 9 s.", "HSE06+SOC single point with band energies, 4 runs (12 atoms, 12 k-points, light settings): from 2.2 min (bands at 12 k-points) to 4.8 min (bands at 9 k-points) on 32 vCPUs (Intel Xeon), summing to 14 min.", "BoltzTraP2, band interpolation and Boltzmann transport (12 atoms, 16 bands, 127 irreducible k-points): 8 s on 4 vCPUs (AMD EPYC).", "BoltzTraP2, band interpolation and search for valleys (12 atoms, 16 bands, 127 irreducible k-points): 5 s on 4 vCPUs (AMD EPYC).", "Together these used 9.1 vCPU-hours."]}}